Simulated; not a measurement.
{"formula": "Zr2InC", "space_group": "P6_3/mmc", "property": "orbital make-up of the electronic states", "method": {"name": "r²SCAN, with Löwdin's projections of the states", "program": "our DFT code", "known_error": "In our tests on 61 crystals, our DFT code and VASP agreed within 0.05 eV on a centre and 1 point on a share nine times in ten, but another choice of orbitals often changes a share by 10 to 60% of itself, and typically moves a centre by 0.1 eV, or by 0.3 for an early metal's d and 0.7 for a metal's p."}, "notes": ["Our DFT code projects the states on free atoms' orbitals, made orthogonal by Löwdin's method, and our own script averages over energy, so counts and shares are approximate.", "A shell's centre is the mean energy of the middle 80% of its filled states, over all its element's atoms, and its marks are the means around their 10% and 90% points. Its count includes its share of the bonds, so a formally empty shell has one too.", "Energies are from the Fermi level, and states are counted down to −17 eV. A shell may have gaps between its marks, so its centre is a mean and needn't be a level. Weight in a distant band can pull a mark far out, and the centre too.", "Densities of states are of both spins, and are converged to about 5%, except beside narrow peaks and in dips. Those at the Fermi level are averaged over about 0.1 eV, so beside a steep edge they take in its tail.", "The rest of the states lies in shells that aren't named, such as most elements' outer s, or in no orbital, as between the atoms. Most metals' empty p shells aren't projected on, so their neighbours' counts and shares take in part of that weight.", "These states are calculated without spin–orbit coupling, which would split In 5p."], "structure": {"cell": {"a": 3.363, "c": 15.028}, "sites": [["Zr", "4f", "1/3", "2/3", 0.5824], ["In", "2c", "1/3", "2/3", 0.25], ["C", "2a", 0, 0, 0]], "relaxed_in": "r²SCAN", "starting_structure": "a calculated one from the Materials Project"}, "values": {"filled_shells": {"Zr 4d": {"electrons_per_atom": 2.9, "centre_eV": -2.34, "lower_mark_eV": null, "upper_mark_eV": -0.5}, "In 5s": {"electrons_per_atom": 1.2, "centre_eV": -5.14, "lower_mark_eV": -7.6, "upper_mark_eV": -2.1}, "In 5p": {"electrons_per_atom": 2.2, "centre_eV": -2.14, "lower_mark_eV": null, "upper_mark_eV": -0.6}, "C 2p": {"electrons_per_atom": 3.3, "centre_eV": -3.18, "lower_mark_eV": -4.3, "upper_mark_eV": -2.2}}, "states_at_the_fermi_level_per_eV_per_atom": 0.26, "mean_states_per_eV_per_atom_in_ranges_from_the_fermi_level": {"−1.5 to 0 eV": 0.67, "−0.3 to 0 eV": 0.31, "0 to 0.3 eV": 0.24, "0 to 1.5 eV": 0.37}, "shares_at_the_fermi_level_percent": {"Zr 4d": 78, "In 5p": 12, "In 5s": 3, "C 2p": 3, "the rest": 4}, "states_at_the_fermi_level_per_eV_per_atom_of_its_element": {"Zr 4d": 0.4, "In 5s": 0.032, "In 5p": 0.12, "C 2p": 0.029}}, "ground_state": {"method": "r²SCAN", "program": "our DFT code", "energy_above_hull_meV_per_atom": 0, "magnetic_order": "none"}, "notes_on_the_results": {"notes": ["Part of Zr 4d lies far down, among the s bands, which pull its lower mark down to −6.9 eV, so that isn't given as a value.", "Part of In 5p lies far down, among the s bands, which pull its lower mark down to −6.1 eV, so that isn't given as a value.", "Within 1.5 eV of the Fermi level the density of states, per eV and atom and averaged over about 0.1 eV, is highest (0.93) at −1.25 eV. It stays above half of that from −1.68 to −0.38 eV. Within 1.5 eV of the Fermi level it is lowest (0.24) at +0.20 eV."]}, "run_times": {"this_property": ["Our DFT code, r²SCAN single point with density of states (8 atoms, 432 k-points, 2,420-point k-mesh for the density of states): 16 s on 4 vCPUs (AMD EPYC)."]}}